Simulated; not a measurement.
{"formula": "BaB2O4", "space_group": "R3c", "property": "electric field gradients and quadrupole couplings", "method": {"name": "r²SCAN", "program": "dft", "known_error": "In our tests on 74 crystals, 83 quadrupole couplings of various elements lay typically 10% from the measured ones, and within 25% four times in five, though small ones can be far off."}, "notes": ["The gradients are for atoms at rest. Vzz is the tensor's principal value of largest size. A coupling is the size of eQVzz/h, for the isotope's tabulated quadrupole moment Q (Stone, IAEA, INDC(NDS)-0833, 2021). A site's number counts its element's sites in the structure's order.", "The remaining notes are on the crystal's structure and ground state.", "A real form can lie above another if it is made at high pressure or temperature. DFT can also misrank two forms, as r²SCAN puts rutile above anatase, and hcp Co above bcc.", "The gap in r²SCAN is typically 20 to 30% too narrow, by our tests."], "caution": "Some of these results are doubtful; see the notes after them.", "values": {"sites": {"Ba": {"Vzz_1e21_V_per_m2": 4.6, "asymmetry": 0.85, "isotope": "137Ba", "quadrupole_coupling_size_MHz": 26.3, "highest_NQR_line_MHz": 14.6}, "B1": {"Vzz_1e21_V_per_m2": 2.52, "asymmetry": 0.68, "Vzz_axis": "along c", "isotope": "11B", "quadrupole_coupling_size_MHz": 2.47, "highest_NQR_line_MHz": 1.33}, "B2": {"Vzz_1e21_V_per_m2": 2.48, "asymmetry": 0.73, "Vzz_axis": "along c", "isotope": "11B", "quadrupole_coupling_size_MHz": 2.43, "highest_NQR_line_MHz": 1.32}, "O1": {"Vzz_1e21_V_per_m2": 7.86, "asymmetry": 0.39, "isotope": "17O", "quadrupole_coupling_size_MHz": 4.87, "highest_NQR_line_MHz": 1.42}, "O2": {"Vzz_1e21_V_per_m2": 7.96, "asymmetry": 0.37, "isotope": "17O", "quadrupole_coupling_size_MHz": 4.93, "highest_NQR_line_MHz": 1.44}, "O3": {"Vzz_1e21_V_per_m2": -5.87, "asymmetry": 0.31, "isotope": "17O", "quadrupole_coupling_size_MHz": 3.63, "highest_NQR_line_MHz": 1.07}, "O4": {"Vzz_1e21_V_per_m2": -6.48, "asymmetry": 0.24, "isotope": "17O", "quadrupole_coupling_size_MHz": 4.01, "highest_NQR_line_MHz": 1.19}}}, "structure": {"cell": {"a": 12.57, "c": 12.701}, "sites": [["Ba", "18b", 0.0032, 0.3601, 0], ["B", "18b", 0.1232, 0.0221, 0.1382], ["B", "18b", 0.1296, 0.0426, 0.8761], ["O", "18b", 0.0218, 0.1186, 0.6357], ["O", "18b", 0.0413, 0.1241, 0.3782], ["O", "18b", 0.1417, 0.4288, 0.8116], ["O", "18b", 0.1696, 0.4177, 0.5374]], "relaxed_in": "r²SCAN", "starting_structure": "a measured one from the Crystallography Open Database"}, "ground_state": {"method": "r²SCAN", "program": "dft", "energy_above_hull_meV_per_atom": 8, "magnetic_order": "none"}, "notes_on_the_results": {"notes": ["By Löwdin's projections, B1's p orbital along the axis of Vzz holds 0.53 electrons, and the two across it 0.63 each on average; B2's p orbital along the axis of Vzz holds 0.54 electrons, and the two across it 0.63 each on average. These counts move charge from anions to cations, so they compare only between sites with like neighbours, and to about 0.03 electron. In our tests an imbalance of under 0.2 electron followed the gradient poorly.", "Where the asymmetry is near 1, Vzz's sign and axis say little.", "The remaining notes are on the crystal's structure and ground state.", "The crystal lies 8 meV per atom above another structure of this formula, one from our own calculations in space group P2_1/c."]}, "run_times": {"this_property": ["r²SCAN single point with electric field gradients (42 atoms, 108 k-points): 12 s on 16 vCPUs (AMD EPYC).", "r²SCAN single point (42 atoms, 108 k-points): 25 s on 16 vCPUs (AMD EPYC).", "Together these used 9.9 vCPU-minutes."]}}